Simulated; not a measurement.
{"material": "amorphous Ge₃₃Sb₁₉Te₄₈", "family": "selector and phase-change alloys", "design": {"base": "Te", "second": "Ge", "second_percent": 33, "third": "Sb", "third_percent": 19, "fourth": null, "fourth_percent": 0}, "nominal_atomic_percent": {"Ge": 33.0, "Sb": 19.0, "Te": 48.0}, "method": "One cell of this glass, which learned potentials quenched from the melt and DFT then relaxed. One cell's values scatter about the glass's. The melts were cooled under a load, which was chosen to bring six trial glasses near their measured densities. So fast a quench leaves more disorder than a real glass has, and the composition may really crystallise or unmix. VASP then calculated the cells in r²SCAN+rVV10 at one k-point, without spin. A cell counts as relaxed if no force is over 0.15 eV/Å. A learned potential proposes how the ions follow a strain or a field, and directions in which it slides are pinned. That can leave one cell's modulus a fifth too high. The moduli are Voigt's averages, an upper bound. Neighbours are counted within 0.4 Å of the sum of their covalent radii but not across four-membered rings, and their means are over the atoms. The mean bond length averages each kind of bond's median. The formation energy is from the elements' crystals and molecules, whose runs had their own cutoff and k-meshes, with no correction. The electrons' responses are plain r²SCAN's. The spectrum is of independent electrons on a finer mesh, with the empty bands raised by HSE06's shift. Tauc's line is fitted where α is 100,000 to 400,000 per cm. The index is at 1550 nm, from that spectrum alone. The index leaves out the defects' absorption, below the Tauc gap or under 0.25 eV in r²SCAN. A nearly gapless cell's index can be a fifth from the others'.", "check_against_measurements": {"summary": "Against measurements on chalcogenide films and glasses, this method's mean error, and its root-mean-square error in a change, were: density 3% low and 4% (32 cases, and 1 with no value); Young's modulus 14% low and 20% (32 cases); index 7% high and 11% (18 cases); dielectric constant κ 4% high and 24% (8 cases, and 2 with no value); Tauc gap 22% low and 29% (27 cases). Over amorphous materials of all sorts, they were 1% high and 2% for 50 bond lengths, and 1% high and 13% for 53 coordination numbers. Between like materials the Tauc gap did no better than predicting no change. There were too few cases to judge dielectric constant κ. No formation energy or thermal conductivity was compared.", "properties": {"density": {"bar": "met", "least_change_taken_as_resolved": "10%"}, "Young's modulus": {"bar": "missed, with an error in a change of 20%, against a bar of 13% and 44% for predicting no change", "least_change_taken_as_resolved": "22%"}, "refractive index": {"bar": "missed, with an error in a change of 11%, against a bar of 3.5% and 22% for predicting no change", "least_change_taken_as_resolved": "13%"}, "mean bond length": {"bar": "missed, with an error in a change of 2.7% among films, against a bar of 2% and 22% for predicting no change", "least_change_taken_as_resolved": "4%"}, "mean coordination number": {"bar": "missed, with an error in a change of 13% (15% among films), against a bar of 10% and 69% for predicting no change", "least_change_taken_as_resolved": "17%"}}, "failed": {"Tauc gap, between like materials": "an error in a change of 29%, against a bar of 9% and 24% for predicting no change"}}, "atoms_in_the_cell": {"Ge": 32, "Sb": 18, "Te": 46}, "density_g_per_cm3": 5.784, "youngs_modulus_gpa": 31.716, "mean_coordination": 2.938, "mean_bond_length_angstrom": 2.766, "formation_energy_ev_per_atom": 0.052, "bulk_modulus_gpa": 24.436, "shear_modulus_gpa": 12.354, "failures": [], "structure_from_the_learned_potential": {"cubic_cell_side_angstrom": 14.336, "positions_angstrom": {"Ge": [[11.344, 11.597, 13.344], [6.627, 2.672, 13.556], [13.067, 8.373, 11.447], [13.229, 4.816, 9.882], [4.028, 13.485, 11.131], [11.146, 9.855, 2.411], [9.817, 11.74, 11.421], [11.748, 2.311, 1.245], [5.261, 4.247, 7.692], [6.487, 4.425, 11.808], [2.02, 8.012, 12.868], [10.488, 2.606, 10.068], [3.918, 11.776, 13.264], [4.643, 1.302, 14.235], [11.787, 11.684, 8.099], [5.491, 6.512, 6.616], [3.234, 7.516, 6.909], [5.478, 5.735, 0.893], [7.964, 13.738, 11.094], [8.562, 4.055, 10.493], [8.035, 9.232, 5.987], [3.605, 10.569, 2.562], [10.837, 5.63, 2.643], [4.374, 2.271, 6.226], [0.232, 10.786, 0.484], [7.24, 10.794, 1.058], [3.898, 1.037, 2.303], [2.213, 10.254, 9.244], [1.057, 4.683, 1.431], [7.35, 7.659, 3.976], [8.649, 6.42, 8.196], [13.733, 6.614, 0.806]], "Sb": [[1.49, 3.587, 3.882], [2.518, 0.369, 7.506], [4.121, 7.48, 11.164], [10.164, 7.383, 6.217], [6.37, 6.847, 12.961], [5.676, 13.134, 7.537], [13.322, 7.663, 8.4], [1.518, 3.977, 6.981], [1.146, 0.928, 2.697], [9.232, 7.652, 13.259], [10.491, 1.919, 5.086], [12.497, 13.71, 1.914], [9.908, 12.863, 6.492], [9.768, 0.24, 9.171], [6.276, 14.108, 2.827], [14.187, 1.666, 7.455], [13.72, 5.817, 6.191], [1.852, 10.51, 4.829]], "Te": [[12.411, 7.575, 3.482], [2.396, 12.489, 1.185], [6.488, 7.73, 8.776], [6.662, 0.788, 5.706], [12.255, 3.15, 11.872], [12.087, 9.086, 13.98], [7.289, 3.934, 1.425], [10.744, 9.907, 9.728], [13.542, 11.275, 3.041], [9.544, 10.857, 4.458], [8.613, 8.424, 1.733], [1.557, 7.247, 4.89], [10.008, 12.489, 1.064], [4.363, 3.348, 3.679], [2.779, 1.041, 12.489], [7.9, 11.544, 8.245], [0.801, 10.139, 11.812], [4.881, 9.565, 0.317], [4.601, 10.2, 10.606], [9.308, 1.334, 2.652], [1.614, 8.274, 1.159], [1.766, 12.996, 9.709], [3.324, 4.574, 14.287], [0.231, 6.131, 12.414], [12.468, 14.264, 5.199], [2.459, 13.401, 4.994], [12.41, 13.662, 9.716], [0.982, 3.075, 9.719], [11.614, 3.763, 7.889], [12.407, 3.578, 3.601], [11.071, 4.735, 0.047], [0.219, 2.432, 0.334], [5.825, 0.772, 9.571], [13.674, 10.22, 6.965], [7.891, 3.831, 7.873], [8.003, 10.089, 12.454], [6.034, 13.325, 14.088], [5.894, 11.434, 3.668], [13.402, 13.219, 13.497], [1.782, 7.149, 9.106], [9.96, 6.34, 10.496], [4.955, 7.041, 3.091], [3.896, 10.071, 6.753], [8.789, 1.389, 12.862], [8.806, 5.423, 4.523], [4.416, 4.131, 10.243]]}}, "structure_relaxed_by_dft": {"cubic_cell_side_angstrom": 14.393, "positions_angstrom": {"Ge": [[11.432, 11.546, 13.072], [6.688, 2.614, 13.688], [13.116, 8.192, 11.448], [13.141, 5.011, 9.946], [4.081, 13.411, 11.211], [11.238, 9.8, 2.307], [9.913, 11.532, 11.031], [11.926, 2.329, 0.968], [5.273, 4.189, 7.734], [6.568, 4.373, 11.925], [2.075, 7.925, 12.922], [10.504, 2.59, 10.039], [3.82, 11.974, 13.481], [4.547, 1.446, 14.319], [11.94, 11.932, 7.876], [5.455, 6.468, 6.686], [3.289, 7.69, 6.68], [5.571, 5.654, 0.937], [8.012, 13.727, 11.352], [8.669, 4.13, 10.611], [7.822, 9.532, 5.994], [3.741, 10.407, 2.604], [10.59, 5.928, 2.455], [4.373, 2.182, 6.265], [0.276, 10.929, 0.501], [7.274, 10.78, 0.934], [3.728, 0.956, 2.306], [2.274, 10.205, 9.298], [1.079, 4.641, 1.421], [6.838, 7.349, 4.672], [8.755, 6.555, 8.29], [13.791, 6.604, 0.829]], "Sb": [[1.408, 3.589, 3.921], [2.368, 0.544, 8.009], [4.351, 7.506, 11.262], [10.076, 7.862, 6.344], [6.545, 6.782, 13.084], [5.767, 13.348, 7.705], [13.739, 7.477, 8.565], [1.457, 3.896, 7.018], [1.007, 0.862, 2.911], [9.394, 7.787, 13.628], [10.621, 2.018, 5.006], [12.13, 13.802, 1.806], [9.958, 13.11, 6.372], [9.718, 0.171, 9.282], [6.223, 14.248, 2.736], [14.066, 1.685, 7.741], [13.826, 5.819, 6.235], [1.638, 11.061, 5.028]], "Te": [[12.41, 7.611, 3.464], [2.414, 12.52, 1.351], [6.512, 7.851, 8.704], [6.71, 0.786, 5.722], [12.344, 2.679, 11.89], [12.143, 9.103, 13.999], [7.375, 3.826, 1.537], [10.983, 9.797, 9.206], [13.49, 11.426, 2.959], [9.858, 10.833, 4.615], [8.534, 8.472, 1.876], [1.473, 7.352, 4.838], [9.917, 12.38, 0.676], [4.252, 3.313, 3.736], [2.807, 0.998, 12.455], [7.995, 11.649, 8.121], [0.771, 10.02, 11.738], [4.802, 9.674, 0.18], [4.663, 10.281, 10.71], [9.407, 0.634, 2.926], [1.57, 8.285, 1.15], [1.64, 12.98, 9.933], [3.385, 4.501, 14.35], [0.196, 6.076, 12.51], [12.701, 0.141, 5.339], [2.514, 13.783, 5.349], [12.378, 13.688, 9.832], [0.97, 3.381, 9.828], [11.597, 3.917, 7.945], [12.274, 3.717, 3.295], [11.28, 4.482, 13.795], [0.237, 2.337, 0.34], [6.234, 0.874, 9.773], [14.045, 10.519, 7.082], [7.918, 3.935, 8.002], [8.14, 9.967, 12.31], [5.993, 13.46, 14.183], [6.126, 11.548, 3.521], [13.377, 13.257, 13.523], [2.119, 7.133, 9.02], [9.963, 6.454, 10.657], [4.788, 7.071, 2.962], [3.99, 10.203, 6.542], [8.843, 1.322, 13.05], [8.996, 5.621, 4.714], [4.483, 4.119, 10.347]]}}, "run_times": ["melt and quench on a learned NEP in LAMMPS, and an anneal on PET-MAD-S 1.6, 6 runs (96 to 104 atoms): 903 to 1,250 s each on 4 vCPUs (AMD EPYC, Intel Xeon).", "r²SCAN+rVV10 relaxation in VASP, 6 runs (96 to 104 atoms): 603 to 1,958 s each on 16 vCPUs (AMD EPYC, Intel Xeon).", "r²SCAN response to a field in VASP, with no result: 3,878 s on 16 vCPUs (Intel Xeon).", "r²SCAN+rVV10 elastic constants in VASP, 6 runs (96 to 104 atoms): 689 to 1,655 s each on 16 vCPUs (AMD EPYC, Intel Xeon).", "HSE06 levels in VASP, 4 runs (96 to 104 atoms): 128 to 210 s each on 16 vCPUs (AMD EPYC, Intel Xeon).", "r²SCAN optical spectrum in VASP, 4 runs (96 to 104 atoms): 410 to 841 s each on 16 vCPUs (AMD EPYC, Intel Xeon).", "r²SCAN response to a field in VASP, 3 runs (96 to 104 atoms): 1,737 to 5,728 s each on 16 vCPUs (AMD EPYC, Intel Xeon).", "r²SCAN+rVV10 force constants in VASP, 3 runs (96 to 104 atoms): 506 to 876 s each on 16 vCPUs (AMD EPYC, Intel Xeon)."]}